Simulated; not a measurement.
{"formula": "SrS", "space_group": "Fm-3m", "property": "relaxed structure and ground state", "method": {"name": "OFR2", "program": "VASP 6.6.1", "in_general": "The crystal is relaxed with density functional theory in VASP, a plane-wave PAW code, using OFR2, a meta-GGA functional that takes the density's Laplacian in place of the orbitals' kinetic energy, with spin. DFT starts from a learned potential's guess (PET-MAD or PET-OMat) where that lies near the starting structure, and from the starting structure too where the guess goes far. A few collinear magnetic orders are tried wherever a moment survives, and the relaxation keeps the starting symmetry unless such an order lowers it. All this is at 0 K, for perfectly ordered crystals, without zero-point energy, spin–orbit coupling, a Hubbard U or long-range dispersion forces. VASP gives the energies, forces and stresses, and our own optimiser moves the atoms and the cell, with the stress corrected for the finite cutoff. In our tests 14 of 17 magnets with up to four atoms gave a result, for 4 to 38 core-hours each, and most larger ones hadn't after three hours on 16 CPUs. Its stress missed its energy's slope by enough to move the volumes of elemental H, Mn and Fe by 4 to 5%, and its forces on Zr were noisy by up to 0.08 eV/Å. Two elements that it doesn't take here converged in it to energies that seem too low by over 0.1 eV per atom, and a compound could do the same.", "caveats": ["In our tests this functional took one or more elements, which it isn't run on, to energies that seem too low by over 0.1 eV per atom. A compound could do the same."]}, "structure": {"cell": {"a": 5.982}, "sites": [["Sr", "4a", 0, 0, 0], ["S", "4b", 0.5, 0.5, 0.5]], "relaxed_in": "OFR2", "starting_structure": "a measured one from the Crystallography Open Database", "before_relaxation": {"space_group": "Fm-3m", "cell": {"a": 6.019}, "sites": [["Sr", "4a", 0, 0, 0], ["S", "4b", 0.5, 0.5, 0.5]]}}, "values": {"volume_Å3_per_atom": 26.76, "density_g_per_cm3": 3.71, "formation_energy_eV_per_atom": -2.276, "band_gap_eV": 2.58, "least_direct_gap_eV": 3.04, "magnetic_order": "none"}, "measured": ["Measured at an unlisted temperature: a = 6.019 Å (Rutt et al., Chemical Communications, 2006; COD 7101265). The relaxed volume is 1.8% smaller."], "notes_on_the_results": {"notes": ["Relaxed SrS: space group Fm-3m, 2 atoms in the primitive cell, 26.76 Å³ per atom, 3.71 g/cm³", "Neighbours: Sr has 6 S at 2.99 Å [SrS₆ octahedron]. S has 6 Sr at 2.99 Å.", "Formation energy: −2.276 eV per atom, from fcc Sr (space group Fm-3m) and orthorhombic S₈ (space group Fddd).", "Magnetism: no moments survive from a start with parallel spins.", "Band gap (OFR2): 2.58 eV, indirect, from Γ to X. The least direct gap is 3.04 eV, at X."]}, "run_times": {"this_calculation": ["VASP, OFR2 single point, 2 runs (2 atoms): 1.8 min (7×7×7 k-mesh) and 1.9 min (5×5×5 k-mesh, spin-polarised, light settings) on 4 vCPUs.", "The learned potential PET-OMat, finite-difference Hessian to precondition DFT's relaxation (2 atoms): 7 s on 4 vCPUs (AMD EPYC).", "VASP, OFR2 relaxation (2 atoms, 5×5×5 k-mesh, 3 steps): 2.4 min on 4 vCPUs (Intel Xeon).", "VASP, OFR2 single point with band energies (2 atoms, 6×6×6 k-mesh, bands at 52 k-points): 2.1 min on 4 vCPUs (Intel Xeon).", "Together these used 33 vCPU-minutes."]}}